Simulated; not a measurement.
{"material": "α-In₂Se₃-type In₂S₃ (fourfold side down) on α-In₂Se₃-type In₂S₃ (fourfold side up), parallel", "series": ["One layer on α-In₂Se₃-type In₂S₃ (fourfold side up), parallel, on a common lattice: the upper layer changes", "α-In₂Se₃-type In₂S₃ (fourfold side down) on one layer, parallel, on a common lattice: the lower layer changes", "Bilayers of one compound, of α-In₂Se₃'s type, with a centre of inversion: the compound changes"], "method": "Plane-wave PAW DFT in VASP, with static nuclei and a dipole correction, for a free-standing stack. It's relaxed in r²SCAN+rVV10 at 380 eV and 12×12 k-points, and again in each of rev-vdW-DF2, optB86b-vdW and LDA, on that method's own lattice. The lattice is the lone layer's. HSE06-D3(BJ) gives single points on the r²SCAN+rVV10 structures, at 350 eV and 6×6 k-points. Levels are generalised Kohn–Sham ones, on the mesh and the lines of symmetry, or for HSE06 on its mesh and at the main method's edges and valleys. Spin–orbit coupling is left out unless it's named, and starts with spin were tried in r²SCAN+rVV10. Each layer's type of structure is assumed, and it may never have been made in that form. The whole upper layer is shifted along the cell's long diagonal, and at each shift only its mean place in the plane is held. Each stacking keeps its symmetry, which in the hollows is threefold. Barriers and stresses are read from a Fourier series through those energies and slopes. Real bilayers switch by moving their walls, so the barrier gives no coercive field. The FFT grids are set by hand, so that compared runs share them, and VASP warns wherever one is under its accurate size.", "definitions": "In the eclipsed stacking the facing anions lie over each other, and the hollow ones are a third and two thirds of the cell's long diagonal from it. A stacking's letters are its planes' sites from the bottom, with capitals for the anions and a space between layers. Two layers are parallel if the sites run the same way from the first plane of each to its second. The binding energy is against the layers alone on the same lattice, per area of one interface, and a spacing is between the facing planes of atoms.", "known_errors": ["Against measurements, r²SCAN+rVV10's mean absolute error, as a share of their mean, is 16% for the steps of BN's and four dichalcogenides' parallel stacks of 2 to 6 layers (chiefly Wang et al., arXiv:2108.07659, and Cao et al., arXiv:2407.20303; 14 values, mostly too low; 18% in changes between like cases, with 13 of 16 the right way; mark met); 2.8% for a BN bilayer's steps up to 1.7 GPa (arXiv:2609.30491; 5 values, mostly too high; 13% in changes between like cases, with 10 of 10 the right way; mark met); 6% for the splittings at K between the layers of WSe₂ (2 values; 36% in changes between like cases, with 1 of 1 the right way; mark met); 7% for bilayers' shear modes (10 values, mostly too low; 29% in changes between like cases, with 4 of 4 the right way; mark met); 6% for their breathing modes (7 values, mostly too low; 48% in changes between like cases, with 5 of 5 the right way; mark met); 51% for a shear wall's width in WS₂ (Weston et al., arXiv:1911.12664, who don't define it; 1 value, too high; mark missed); 0.3% for hexagonal layers' lattice constants, against their bulk crystals' (11 values, mostly too high; 2.2% in changes between like cases, with 53 of 53 the right way; mark met); 1.6% for the distances between layers' middles, against their bulk crystals' (13 values, mostly too high; 3.4% in changes between like cases, with 67 of 67 the right way; mark met). The marks are our own, and were set beforehand.", "Barriers and binding energies weren't checked against measurements. In an early sample of these bilayers, the bridge's energy differs from the RPA's by 6% (40 cases, and 30% at worst) in r²SCAN+rVV10, and by 77% (40 cases, mostly above, and 124% at worst) in HSE06-D3(BJ). Neither the RPA nor HSE06-D3(BJ) has its own spacings, on which that energy depends steeply.", "The LDA has no long-range dispersion. Its binding energies in an early sample of bilayers differ from r²SCAN+rVV10's by 34% (144 cases, mostly below, and 50% at worst).", "In an early sample, Quantum ESPRESSO differs from VASP by 7% (47 cases, mostly below, and at worst −9.9 against +1.9 mV) in the step, and 11% (56 cases, mostly below, and 18% at worst) in the bridge's energy. Each such percentage is the sum of the differences' sizes over the sum of the values'. A later case can differ by more than the sample's worst.", "A Janus layer's own step differs between the codes through Quantum ESPRESSO's potentials, which were made for PBE. In one MoSSe layer its step is 11% under VASP's with PseudoDojo's and 5% over with SG15's, while harder potentials move VASP's by under 2%.", "Band edges and gaps weren't checked against measurements. These methods' gaps, HSE06's included, are usually under a free layer's quasiparticle gap.", "Sliding needn't be the easiest way out of a hollow, since a layer of this type can also change into its β form. "], "doubts": ["Some of these results are doubtful; see the notes after them."], "layers_from_the_bottom": [{"layer": "α-In₂Se₃-type In₂S₃ (fourfold side up)", "structure": "of α-In₂Se₃'s type", "r²SCAN+rVV10": {"own_lattice_constant_A": 3.868, "strain_percent": 0.0, "size_of_its_own_step_V": 1.64}}, {"layer": "α-In₂Se₃-type In₂S₃ (fourfold side down)", "structure": "of α-In₂Se₃'s type", "r²SCAN+rVV10": {"own_lattice_constant_A": 3.868, "strain_percent": 0.0, "size_of_its_own_step_V": 1.64}}], "symmetry": "The pair has a centre of inversion at every shift, so no stacking has a dipole, and it isn't a sliding ferroelectric.", "lattice_constant_A": {"r²SCAN+rVV10": 3.868, "rev-vdW-DF2": 3.891, "optB86b-vdW": 3.882, "LDA": 3.824}, "binding_energy_in_the_lower_hollow_meV_per_A2": {"r²SCAN+rVV10": 15.58, "LDA": 9.36}, "stackings": {"first hollow": {"sites": "AcBbA BaAcB", "spacing_A": {"r²SCAN+rVV10": 3.052, "rev-vdW-DF2": 3.004, "optB86b-vdW": 3.0, "LDA": 2.881}, "upward_force_left_on_the_upper_layer_eV_per_A_per_cell": {"HSE06-D3(BJ)": -0.073}, "shear_mode_of_rigid_layers_per_cm": {"r²SCAN+rVV10": 14.6, "rev-vdW-DF2": 13.7, "optB86b-vdW": 13.9, "LDA": 14.6}, "breathing_mode_of_rigid_layers_per_cm": {"r²SCAN+rVV10": 26.4, "rev-vdW-DF2": 26.1, "optB86b-vdW": 26.3, "LDA": 27.3}, "gap_eV": {"r²SCAN+rVV10": 1.405, "rev-vdW-DF2": 0.908, "rev-vdW-DF2 with spin–orbit coupling": 0.908, "optB86b-vdW": 0.946, "LDA": 0.93, "HSE06": 1.865}, "valence_and_conduction_edges_against_the_vacuum_above_eV": {"r²SCAN+rVV10": [-7.408, -6.003], "rev-vdW-DF2": [-7.187, -6.279], "rev-vdW-DF2 with spin–orbit coupling": [-7.184, -6.277], "optB86b-vdW": [-7.154, -6.208], "LDA": [-7.17, -6.239], "HSE06": [-7.746, -5.881]}, "their_places": {"r²SCAN+rVV10": ["0.25 of the way from Γ to M, with 50% and 50% on the layers from the bottom", "Γ, with 50% and 50% on the layers from the bottom"], "rev-vdW-DF2 with spin–orbit coupling": ["0.29 of the way from Γ to M, with 50% and 50% on the layers from the bottom", "Γ, with 50% and 50% on the layers from the bottom"], "HSE06": ["0.25 of the way from Γ to M, with 50% and 50% on the layers from the bottom", "Γ, with 50% and 50% on the layers from the bottom"]}}, "second hollow": {"sites": "AcBbA CbBaC", "energy_over_the_first_hollow_meV_per_cell": {"r²SCAN+rVV10": 5.28, "optB86b-vdW": -2.43, "LDA": -0.88, "HSE06-D3(BJ)": -0.9}, "spacing_A": {"r²SCAN+rVV10": 3.009, "rev-vdW-DF2": 2.931, "optB86b-vdW": 2.917, "LDA": 2.775}, "upward_force_left_on_the_upper_layer_eV_per_A_per_cell": {"HSE06-D3(BJ)": -0.071}, "shear_mode_of_rigid_layers_per_cm": {"r²SCAN+rVV10": 14.7, "rev-vdW-DF2": 15.1, "optB86b-vdW": 15.5, "LDA": 16.6}, "breathing_mode_of_rigid_layers_per_cm": {"r²SCAN+rVV10": 24.3, "rev-vdW-DF2": 23.8, "optB86b-vdW": 24.5, "LDA": 24.5}, "gap_eV": {"r²SCAN+rVV10": 1.375, "rev-vdW-DF2": 0.884, "rev-vdW-DF2 with spin–orbit coupling": 0.884, "optB86b-vdW": 0.921, "LDA": 0.896, "HSE06": 1.84}, "valence_and_conduction_edges_against_the_vacuum_above_eV": {"r²SCAN+rVV10": [-7.408, -6.032], "rev-vdW-DF2": [-7.185, -6.3], "rev-vdW-DF2 with spin–orbit coupling": [-7.182, -6.298], "optB86b-vdW": [-7.154, -6.232], "LDA": [-7.166, -6.27], "HSE06": [-7.745, -5.906]}, "their_places": {"r²SCAN+rVV10": ["0.25 of the way from Γ to M, with 50% and 50% on the layers from the bottom", "Γ, with 50% and 50% on the layers from the bottom"], "rev-vdW-DF2 with spin–orbit coupling": ["0.29 of the way from Γ to M, with 50% and 50% on the layers from the bottom", "Γ, with 50% and 50% on the layers from the bottom"], "HSE06": ["0.25 of the way from Γ to M, with 50% and 50% on the layers from the bottom", "Γ, with 50% and 50% on the layers from the bottom"]}}, "bridge": {"sites": "midway between the hollows", "energy_over_the_first_hollow_meV_per_cell": {"r²SCAN+rVV10": 22.22, "LDA": 19.72, "HSE06-D3(BJ)": 26.9}, "spacing_A": {"r²SCAN+rVV10": 3.169, "LDA": 2.981}, "upward_force_left_on_the_upper_layer_eV_per_A_per_cell": {"HSE06-D3(BJ)": -0.073}}, "eclipsed": {"sites": "AcBbA AcCbA", "energy_over_the_first_hollow_meV_per_cell": {"r²SCAN+rVV10": 90.32, "optB86b-vdW": 90.21, "LDA": 75.86, "HSE06-D3(BJ)": 127.64}, "spacing_A": {"r²SCAN+rVV10": 3.796, "rev-vdW-DF2": 3.689, "optB86b-vdW": 3.683, "LDA": 3.675}, "upward_force_left_on_the_upper_layer_eV_per_A_per_cell": {"HSE06-D3(BJ)": -0.069}}}, "sliding_between_the_hollows": {"methods_agree_on_the_lower_hollow": "no", "barrier_from_the_lower_hollow_meV_per_cell": {"r²SCAN+rVV10": 22.48, "LDA": 20.86}, "barrier_from_the_lower_hollow_meV_per_A2": {"r²SCAN+rVV10": 1.735, "LDA": 1.647}, "barrier_from_the_higher_hollow_meV_per_cell": {"r²SCAN+rVV10": 17.2, "LDA": 19.98}, "largest_shear_stress_out_of_the_lower_hollow_MPa": {"r²SCAN+rVV10": 368.0, "optB86b-vdW": 372.0, "LDA": 414.0}}, "r²SCAN+rVV10_along_the_long_diagonal": {"shift_from_the_eclipsed_stacking_A": [0.0, 1.116, 2.233, 2.791, 3.349, 3.908, 4.466, 5.582], "energy_meV_per_cell": [90.32, 42.74, 0.0, 10.0, 22.22, 15.35, 5.28, 55.23], "spacing_A": [3.796, 3.118, 3.052, 3.101, 3.169, 3.071, 3.009, 3.357]}, "r²SCAN+rVV10_structure_in_the_first_hollow": {"cell_A": [[3.3495, -1.9338, 0.0], [3.3495, 1.9338, 0.0], [0.0, 0.0, 30.0]], "fractional_positions": {"S": "0.0000 0.0000 0.2372; 0.3333 0.3333 0.3316; 0.0000 0.0000 0.4491; 0.3333 0.3333 0.5509; 0.0000 0.0000 0.6684; 0.3333 0.3333 0.7628", "In": "0.6667 0.6667 0.2773; 0.3333 0.3333 0.4111; 0.0000 0.0000 0.5889; 0.6667 0.6667 0.7227"}}, "notes_on_the_results": {"doubts": ["A layer's own planes slip into another stacking at these shifts from the eclipsed one, with these energies a cell over the first hollow: in optB86b-vdW at 1.1 Å (−83 meV). Holding its mean place shears it, which can set that off. Those points are left out below, and where one lies between the hollows no barrier, stress or wall is given. In the hollows the layers may keep their form only by symmetry."]}, "run_times": ["r²SCAN+rVV10 relaxation in VASP, 3 runs (5 atoms): 184 to 215 s each on 8 vCPUs (AMD EPYC).", "r²SCAN+rVV10 relaxation in VASP, 11 runs (10 atoms): 434 to 2,007 s each on 16 vCPUs (AMD EPYC, Intel Xeon).", "r²SCAN+rVV10 single point and bands in VASP, 2 runs (10 atoms): 325 to 369 s each on 16 vCPUs (AMD EPYC, Intel Xeon).", "r²SCAN+rVV10 single points in VASP, 2 runs (10 atoms): 638 to 918 s each on 16 vCPUs (AMD EPYC).", "rev-vdW-DF2 relaxation in VASP, 5 runs (5 to 10 atoms): 113 to 584 s each on 8 vCPUs (AMD EPYC, Intel Xeon).", "rev-vdW-DF2 relaxation in VASP, 6 runs (10 atoms): 328 to 2,791 s each on 16 vCPUs (AMD EPYC, Intel Xeon).", "rev-vdW-DF2 single point and bands in VASP, 2 runs (10 atoms): 149 to 183 s each on 16 vCPUs (AMD EPYC).", "rev-vdW-DF2 single point and bands with spin–orbit coupling in VASP, 2 runs (10 atoms): 451 to 511 s each on 32 vCPUs (AMD EPYC, Intel Xeon).", "rev-vdW-DF2 single points in VASP, 2 runs (10 atoms): 721 to 972 s each on 8 vCPUs (AMD EPYC).", "optB86b-vdW relaxation in VASP, 5 runs (5 to 10 atoms): 210 to 784 s each on 8 vCPUs (AMD EPYC).", "optB86b-vdW relaxation in VASP, 6 runs (10 atoms): 463 to 1,839 s each on 16 vCPUs (AMD EPYC, Intel Xeon).", "optB86b-vdW single point and bands in VASP, 2 runs (10 atoms): 118 to 164 s each on 16 vCPUs (AMD EPYC).", "optB86b-vdW single points in VASP, 2 runs (10 atoms): 644 to 875 s each on 8 vCPUs (AMD EPYC).", "LDA relaxation in VASP, 5 runs (5 to 10 atoms): 53 to 256 s each on 8 vCPUs (AMD EPYC, Intel Xeon).", "LDA relaxation in VASP, 5 runs (10 atoms): 358 to 635 s each on 16 vCPUs (AMD EPYC, Intel Xeon).", "LDA single point and bands in VASP, 2 runs (10 atoms): 100 to 162 s each on 16 vCPUs (AMD EPYC, Intel Xeon).", "LDA single points in VASP, 2 runs (10 atoms): 354 to 680 s each on 8 vCPUs (AMD EPYC, Intel Xeon).", "HSE06-D3(BJ) single point in VASP, 4 runs (10 atoms): 1,049 to 2,377 s each on 32 vCPUs (AMD EPYC, Intel Xeon).", "r²SCAN+rVV10 single points with spin in VASP, 2 runs (10 atoms): 585 to 841 s each on 16 vCPUs (AMD EPYC).", "r²SCAN+rVV10 single points of the layers, together and alone, in VASP, 2 runs (10 atoms): 331 to 338 s each on 16 vCPUs (AMD EPYC, Intel Xeon).", "r²SCAN+rVV10 relaxation in VASP (10 atoms): 1,634 s on 32 vCPUs (AMD EPYC)."]}